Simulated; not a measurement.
{"formula": "Y3GaSi3", "space_group": "Imm2", "property": "electric field gradients and quadrupole couplings", "method": {"name": "r²SCAN", "program": "dft", "known_error": "In our tests on 74 crystals, 83 quadrupole couplings of various elements lay typically 10% from the measured ones, and within 25% four times in five, though small ones can be far off."}, "notes": ["The gradients are for atoms at rest. Vzz is the tensor's principal value of largest size. A coupling is the size of eQVzz/h, for the isotope's tabulated quadrupole moment Q (Stone, IAEA, INDC(NDS)-0833, 2021). A site's number counts its element's sites in the structure's order."], "caution": "Some of these results are doubtful; see the notes after them.", "structure": {"cell": {"a": 3.889, "b": 4.241, "c": 17.817}, "sites": [["Y", "2a", 0, 0, 0], ["Y", "2a", 0, 0, 0.3701], ["Y", "2b", 0, 0.5, 0.6806], ["Ga", "2b", 0, 0.5, 0.2506], ["Si", "2a", 0, 0, 0.5366], ["Si", "2a", 0, 0, 0.8325], ["Si", "2b", 0, 0.5, 0.1173]], "relaxed_in": "r²SCAN", "starting_structure": "a calculated one from the Alexandria database"}, "values": {"sites": {"Y1": {"Vzz_1e21_V_per_m2": -1.35, "asymmetry": 0.77}, "Y2": {"Vzz_1e21_V_per_m2": -1.89, "asymmetry": 0.03}, "Y3": {"Vzz_1e21_V_per_m2": -2.78, "asymmetry": 0.11}, "Ga": {"Vzz_1e21_V_per_m2": -1.2, "asymmetry": 0.13, "Vzz_axis": "along b", "isotope": "69Ga", "quadrupole_coupling_size_MHz": 4.95, "highest_NQR_line_MHz": 2.48}, "Si1": {"Vzz_1e21_V_per_m2": -2.65, "asymmetry": 0.18}, "Si2": {"Vzz_1e21_V_per_m2": -2.25, "asymmetry": 0.55}, "Si3": {"Vzz_1e21_V_per_m2": -2.55, "asymmetry": 0.39}}}, "ground_state": {"method": "r²SCAN", "program": "dft", "energy_above_hull_meV_per_atom": 13, "magnetic_order": "none"}, "notes_on_the_results": {"notes": ["By Löwdin's projections, Ga's p orbital along the axis of Vzz holds 0.94 electrons, and the two across it 0.77 each on average. These counts move charge from anions to cations, so they compare only between sites with like neighbours, and to about 0.03 electron. In our tests an imbalance of under 0.2 electron followed the gradient poorly.", "At Y1, Y2, Y3, Si1, Si2 and Si3, a coarser mesh of k-points may change the gradient by up to a quarter, or by 0.04 × 10²¹ V/m² where it is small."]}, "run_times": {"this_property": ["r²SCAN single point with electric field gradients, 2 runs (7 atoms): 11 s (1,280 k-points) and 22 s (3,087 k-points) on 16 vCPUs (AMD EPYC).", "r²SCAN single point (7 atoms, 640 k-points): 26 s on 4 vCPUs (AMD EPYC).", "Together these used 11 vCPU-minutes."]}}